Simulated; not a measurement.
{"formula": "Tl2CuSnBr5", "space_group": "Cmc2_1", "property": "Bader charges", "method": {"name": "r²SCAN+rVV10, with Bader's analysis of the density", "program": "our DFT code", "known_error": "In our tests on over 100 crystals, our DFT code's and VASP's mean charges of an element differed by 0.01 e in the median, and by about 0.3 e at most, in perchlorates, where our DFT code's match a calculation with all the electrons."}, "notes": ["A Bader charge is not an oxidation state: in a salt it's usually smaller, and in an alloy it also counts how the atoms share the space.", "Our own script averages the atoms' charges, and gives any maximum of the density on a bond between two like atoms of a non-metal or metalloid to those atoms.", "The values leave out spin–orbit coupling.", "The remaining notes are on the crystal's structure and ground state.", "r²SCAN binds monovalent Cu in halides too weakly against divalent Cu and the metal, by 0.3 to 0.5 eV for each Cu atom in our tests against measurement. So it makes the real CuCl, CuBr and CuI unstable, and halides with less Cu too stable.", "r²SCAN+rVV10 puts Cu's and Ag's filled d levels too high, so such a compound's gap is typically 1 to 2 eV too narrow, and can close."], "caution": "The crystal's structure or ground state is in some doubt; see the notes after the results.", "structure": {"cell": {"a": 4.252, "b": 18.825, "c": 13.513}, "sites": [["Tl", "4a", 0, 0.1048, 0], ["Tl", "4a", 0, 0.1266, 0.3504], ["Cu", "4a", 0, 0.4601, 0.2822], ["Sn", "4a", 0, 0.1837, 0.6492], ["Br", "4a", 0, 0.0097, 0.6981], ["Br", "4a", 0, 0.2861, 0.0031], ["Br", "4a", 0, 0.3263, 0.3075], ["Br", "4a", 0, 0.3287, 0.6753], ["Br", "4a", 0, 0.4853, 0.9462]], "relaxed_in": "r²SCAN+rVV10", "starting_structure": "a calculated one from the Alexandria database"}, "values": {"mean_charges_e": {"Tl": 0.68, "Cu": 0.52, "Sn": 1.18, "Br": -0.61}, "mean_basin_volumes_Å3": {"Tl": 29.8, "Cu": 15.6, "Sn": 24.5, "Br": 34.2}}, "ground_state": {"method": "r²SCAN+rVV10", "program": "our DFT code", "energy_above_hull_meV_per_atom": 29, "magnetic_order": "none"}, "notes_on_the_results": {"notes": ["The remaining notes are on the crystal's structure and ground state.", "The crystal's relaxation moved far from the starting structure."]}, "run_times": {"this_property": ["Our DFT code, r²SCAN+rVV10 single point with Bader charges (18 atoms, 80 k-points): 33 s on 16 vCPUs (Intel Xeon)."]}}